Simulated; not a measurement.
{"formula": "CaAgF4", "space_group": "I4/mcm", "property": "magnetic ground state among collinear orders", "method": {"name": "r²SCAN", "program": "dft", "known_error": "On insulators without a U in our tests, it told rightly whether a magnet has a net moment or is an antiferromagnet in 124 of 135, missed measured ordered moments by 0.4 μB on average, and gave an order to 9 of 22 that really have none. Its competing phases and elements may have used one too. Put on one zero, their energies agreed within 0.13 meV per atom in nine of ten, but about one magnetic run in fifty ended in another state."}, "notes": ["The moments are spins alone, and a site's is that within a sphere whose radius is about 0.4 of its atom's shortest bond."], "caution": "Some of these results are doubtful; see the notes after them.", "values": {"magnetic_order": "antiferromagnetic", "kind_of_order_is_decided_in_this_method": true, "net_moment_μB_per_formula_unit": 0.0, "site_moments_μB": {"Ag": [0.58, -0.58], "F": [0.1, -0.1]}, "list_of_orders": [{"order": "the ground state's order (spins opposed in none of the Ag–Ag pairs at 3.88 Å, all at 5.44 Å and none at 5.49 Å)", "energy_meV_per_magnetic_atom": -4.3}, {"order": "spins opposed in all of the Ag–Ag pairs at 3.88 Å, none at 5.44 Å and none at 5.49 Å", "energy_meV_per_magnetic_atom": -3.5}, {"order": "spins opposed in half of the Ag–Ag pairs at 3.88 Å, all at 5.44 Å and all at 5.49 Å", "energy_meV_per_magnetic_atom": -1.8}, {"order": "spins opposed in half of the Ag–Ag pairs at 3.88 Å, half at 5.44 Å and half at 5.49 Å", "energy_meV_per_magnetic_atom": -1.8}, {"order": "parallel spins", "energy_meV_per_magnetic_atom": 0}]}, "structure": {"cell": {"a": 5.49, "c": 10.884}, "sites": [["Ag", "4d", 0, 0.5, 0], ["Ca", "4a", 0, 0, 0.25], ["F", "16l", 0.1954, 0.6954, 0.1334]], "relaxed_in": "r²SCAN", "starting_structure": "a calculated one, made by putting other elements into a structure from the Materials Project or the Crystallography Open Database and relaxing it with the learned potential PET-OMat"}, "ground_state": {"method": "r²SCAN", "program": "dft", "energy_above_hull_meV_per_atom": 0}, "notes_on_the_results": {"notes": ["By their coarse meshes of k-points, the list's energies can be several meV off.", "Spins are parallel out to 3.88 Å, and opposed in all of the Ag–Ag pairs at 5.44 Å and in none at 5.49 Å. The spins form alternating (001) layers, 5.4 Å apart.", "This is the lowest state found from eight collinear starts. The list's distances and energies, per Ag, are from rougher runs with fewer k-points, on the structure relaxed from parallel spins. With the full k-points, and relaxed only where that promised a gain, this state lies 4.3 meV per Ag below parallel spins. Relaxing this order promised next to no gain, so its structure is the one to which the parallel start relaxed. The list leaves out further states, from −1.8 up.", "Without a U, the gap in r²SCAN of a compound with moments on an open d shell can be several times too narrow."]}}